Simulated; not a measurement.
{"formula": "MnGeAs2", "space_group": "I-42d", "property": "the gap and the moments in a hybrid functional", "method": {"name": "a hybrid functional, starting from the crystal as relaxed in r²SCAN", "program": "dft", "settings": {"hybrid": "PBE0"}, "run_in": "PBE0", "as_run": ["The DFT code calculated the crystal as relaxed in r²SCAN, with no atom moved and in its magnetic order, in PBE0, which has 25% exact exchange at every range, with the rest of exchange and correlation from PBE."], "in_general": "Bands and any moments are made self-consistent in the hybrid from the ground state's magnetic order, with atoms held and without spin–orbit coupling. The less a crystal screens, the more exact exchange it needs. In our tests against 125 nonmagnetic solids' measured gaps, HSE06 was mostly nearer where PBE0 gave under 5 eV, which averaged 0.5 too wide. PBE0 was nearer above. Beyond 6.5 eV both fell short. The DFT code gives the levels and the moments, and our own scripts find the band edges among them."}, "notes": ["The DFT code calculated the crystal as relaxed in r²SCAN, with no atom moved and in its magnetic order, in PBE0, which has 25% exact exchange at every range, with the rest of exchange and correlation from PBE."], "structure": {"cell": {"a": 5.823, "c": 11.066}, "sites": [["Mn", "4a", 0, 0, 0], ["Ge", "4b", 0, 0, 0.5], ["As", "8d", 0.2619, 0.25, 0.125]], "relaxed_in": "r²SCAN", "starting_structure": "a calculated one from the Alexandria database"}, "values": {"band_gap_by_PBE0_in_eV": 2.31}, "notes_on_the_results": {"notes": ["Band gap (PBE0): 2.31 eV, indirect, from Γ to the zone-boundary point k = (0, 0, 1). The least direct gap is 2.55 eV, at Γ. r²SCAN's own gap is 1.08 eV, and its least direct gap is 1.41 eV. Here k is in the reciprocal axes of the conventional cell.", "Moments in PBE0: Mn 4.26 (4.09 before) μB, with a net moment of 0.00 μB per formula unit."]}, "run_times": {"this_calculation": ["PBE0 single point with band energies (8 atoms, 75 k-points, bands at 6 k-points, spin-polarised): 72 s on 16 vCPUs (AMD EPYC)."]}}